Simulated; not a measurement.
{"formula": "Ba2Cu2Zn3", "space_group": "C2/m", "property": "plasma frequency and Fermi velocity", "method": {"name": "r²SCAN", "program": "The DFT code and BoltzTraP2 26.3.1", "known_error": "In our tests on 28 metals, its plasma frequencies missed the measured ones by 13% in the median and were mostly too high, most of all in the magnets Fe and FeSn, at 1.7 and 2.6 times the measured."}, "notes": ["BoltzTraP2 interpolated the bands from 2886 irreducible k-points. The sums over the Fermi surface are at 300 K, without spin–orbit coupling. The plasma frequency is Drude's, unscreened. All electrons are taken to have one mean free path λ, which isn't calculated. Correlations that make electrons heavier are left out."], "values": {"plasma_frequency_eV": 3.83, "rms_fermi_velocity_1e5_m_per_s": 4.71, "resistivity_times_mean_free_path_1e-16_ohm_m2": 17.5, "lowest_plasma_frequency_eV": 3.19, "highest_plasma_frequency_eV": 4.6, "resistivity_times_mean_free_path_along_best_axis_1e-16_ohm_m2": 12.8, "resistivity_times_mean_free_path_along_worst_axis_1e-16_ohm_m2": 22.5}, "structure": {"cell": {"a": 11.865, "b": 4.095, "c": 7.837, "beta": 123.26}, "sites": [["Ba", "4i", 0.368, 0, 0.2436], ["Cu", "4i", 0.38, 0, 0.8024], ["Zn", "2a", 0, 0, 0], ["Zn", "4i", 0.1648, 0, 0.4238]], "relaxed_in": "r²SCAN", "starting_structure": "a calculated one from the Alexandria database"}, "ground_state": {"method": "r²SCAN", "program": "dft", "energy_above_hull_meV_per_atom": 47, "magnetic_order": "none"}, "notes_on_the_results": {"notes": ["The plasma frequency is 4.60 eV along b, 3.57 at 21° from the normal to the ab plane and 3.19 along [10−1], with a root mean square of 3.83. On their own k-mesh, these sums have 0.58 states per eV and atom at the Fermi level.", "The resistivity times λ is 12.8 × 10⁻¹⁶ Ω m² along b, 20.4 at 9° from the normal to the bc plane and 22.5 at 9° from c, with a harmonic mean of 17.5."]}, "run_times": {"this_property": ["r²SCAN single point with band energies, 8 runs (7 atoms, 288 k-points): from 9 s (bands at 128 k-points) to 25 s (bands at 1,443 k-points) on 16 vCPUs (AMD EPYC), summing to 2.1 min.", "BoltzTraP2, band interpolation and Boltzmann transport, 4 runs (7 atoms, 5 bands): from 8 s (128 irreducible k-points) to 56 s (2,886 irreducible k-points) on 4 vCPUs, summing to 89 s.", "Together these used 40 vCPU-minutes."]}}